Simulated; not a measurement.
{"formula": "TlHg2InF8", "space_group": "P-1", "property": "refractive index and optical absorption", "method": {"name": "r²SCAN by independent particles, moved to HSE06's gap, without excitons, local fields, phonons or spin–orbit coupling", "program": "dft", "known_error": "In our tests on 54 crystals with direct gaps over 1.2 eV, it missed the refractive index measured below the gap by 3% on average, while Abbe numbers were about a quarter too high, and absorption near the edge was often only half the measured."}, "notes": ["If p, d or f levels of Tl and Hg form a band edge, spin–orbit coupling mixes them, which can brighten a weak or forbidden transition, though not one that parity forbids, and can shrink the spread between polarisations.", "The onsets share the error of HSE06's gap. In our tests on 31 oxides and halides of Zn, Cd, Ga, In, Ge, Sn or Sb, HSE06's gap was nearly always narrower than the measured one, by 0.55 eV on average.", "In our tests on five halides of Tl or Pb, HSE06's gap with the coupling was 0.4 to 1.0 eV narrower than the measured one.", "Coordinates of k are in the reciprocal axes of the conventional cell.", "The remaining notes are on the crystal's structure and ground state.", "Without spin–orbit coupling, the gap in r²SCAN of a halide of Tl or Pb is typically about 10% too narrow."], "values": {"refractive_index_at_long_wavelengths": 1.75, "electronic_permittivity": 3.06, "refractive_index_at_589_nm": 1.81, "refractive_index_at_589_nm_by_polarisation": {"at 31° from a": 1.77, "at 47° from b": 1.79, "at 49° from c": 1.86}, "birefringence_at_long_wavelengths": 0.087, "birefringence_at_589_nm": 0.093, "abbe_number": 15, "onset_of_direct_absorption_at_1_per_μm_eV": 3.45, "onset_above_band_gap_eV": 0.64, "onset_of_direct_absorption_at_10_per_μm_eV": 3.58, "direct_absorption_at_589_nm_per_μm": 0, "efficiency_of_an_ideal_solar_cell_0.5_μm_thick_by_direct_absorption_percent": 1.2}, "structure": {"cell": {"a": 4.665, "b": 5.481, "c": 7.744, "alpha": 96.78, "beta": 92.45, "gamma": 91.22}, "sites": [["Tl", "1a", 0, 0, 0], ["Hg", "2i", 0.4598, 0.4733, 0.7528], ["In", "1b", 0, 0, 0.5], ["F", "2i", 0.0947, 0.7426, 0.2885], ["F", "2i", 0.1329, 0.7803, 0.6829], ["F", "2i", 0.3791, 0.2318, 0.5144], ["F", "2i", 0.4839, 0.2673, 0.0221]], "relaxed_in": "r²SCAN", "starting_structure": "a calculated one from the Alexandria database"}, "ground_state": {"method": "r²SCAN", "program": "dft", "energy_above_hull_meV_per_atom": 60, "magnetic_order": "none"}, "notes_on_the_results": {"notes": ["Every transition is moved up by 0.86 eV, which makes the least direct gap 3.45 eV, as in HSE06. The band gap in HSE06 is 2.81 eV, and without phonons nothing is absorbed between the two.", "The transition across r²SCAN's least direct gap, at the zone-boundary point k = (0.5, 0, 0), is weak: its Kane energy 2|p|²/m is 0.91 eV, as a mean over polarisations. No transition at that point up to 3.0 eV higher has a mean Kane energy of 1 eV.", "Some polarisation reaches 1 per μm at 3.45 eV, and at 3.60 eV all of them do, a spread of 0.16 eV. The first polarisation lies nearly perpendicular to the bc plane and the last at 7° from c, 86° apart.", "Up to 10 eV, the mean ε₂, smoothed by 0.1 eV, has peaks of 3.5 at 3.8 eV, 0.47 at 4.6 eV and 2.7 at 7.3 eV.", "Sunlight (AM1.5G) offers 3.1 mA/cm² above the band gap of 2.81 eV, of which a film 500 nm thick on a mirror, with no reflection at its front, absorbs 0.5 by direct transitions. With only the radiative loss of a perfect absorber with that gap, a film's efficiency would be 1.2%. With so indirect a gap a real film also absorbs with a phonon's help, as silicon does, and could be far more efficient."]}, "run_times": {"this_property": ["HSE06 single point with band energies (12 atoms, 60 k-points, bands at 7 k-points): 20 s on 16 vCPUs (Intel Xeon).", "r²SCAN single point with independent-particle optics (12 atoms, 80 k-points, 102 bands, k·p interpolation between the k-points): 1.7 min on 4 vCPUs (Intel Xeon).", "r²SCAN single point with independent-particle optics (12 atoms, 80 k-points, 1 k-point for the optics, 21 empty bands): 36 s on 4 vCPUs (Intel Xeon).", "Together these used 14 vCPU-minutes."]}}